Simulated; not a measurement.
{"formula": "ScMn2B6", "space_group": "Immm", "property": "electric field gradients and quadrupole couplings", "method": {"name": "r²SCAN", "program": "dft", "known_error": "In our tests on 74 crystals, none a known magnet or with a U, 83 quadrupole couplings lay typically 10% from the measured ones, but small ones can be far off, and in four salts with nearly degenerate d orbitals Fe's Mössbauer splittings were mostly 1.6 to 3 times too large."}, "notes": ["The gradients are for atoms at rest. Vzz is the tensor's principal value of largest size. A coupling is the size of eQVzz/h, for the isotope's tabulated quadrupole moment Q (Stone, IAEA, INDC(NDS)-0833, 2021). A site's number counts its element's sites in the structure's order.", "The gradients are those of the magnetic state, whose order, uneven filling of the orbitals or slight distortion can give a site a gradient or an asymmetry that the structure's symmetry forbids. Where it makes a site's atoms differ, the largest is given. An NQR line leaves out the hyperfine field of that order, which would split it.", "The remaining notes are on the crystal's structure and ground state.", "r²SCAN can give a metal moments that are too large, or that the real one lacks, and can choose the wrong order."], "caution": "Some of these results are doubtful; see the notes after them.", "structure": {"cell": {"a": 3.039, "b": 6.264, "c": 8.237}, "sites": [["Sc", "2a", 0, 0, 0], ["Mn", "4j", 0.5, 0, 0.3461], ["B", "4h", 0, 0.1485, 0.5], ["B", "8l", 0, 0.2396, 0.3047]], "relaxed_in": "r²SCAN", "starting_structure": "a calculated one from the Alexandria database"}, "values": {"sites": {"Sc": {"Vzz_1e21_V_per_m2": -1.94, "asymmetry": 0.16, "isotope": "45Sc", "quadrupole_coupling_size_MHz": 10.3, "highest_NQR_line_MHz": 2.21}, "Mn": {"Vzz_1e21_V_per_m2": -2.74, "asymmetry": 0.7, "isotope": "55Mn", "quadrupole_coupling_size_MHz": 21.9, "highest_NQR_line_MHz": 6.08}, "B1": {"Vzz_1e21_V_per_m2": -0.67, "asymmetry": 0.22, "Vzz_axis": "along c", "isotope": "11B", "quadrupole_coupling_size_MHz": 0.656, "highest_NQR_line_MHz": 0.331}, "B2": {"Vzz_1e21_V_per_m2": 1.04, "asymmetry": 0.66, "Vzz_axis": "at 68° to its shortest bond (to B)", "isotope": "11B", "quadrupole_coupling_size_MHz": 1.02, "highest_NQR_line_MHz": 0.548}}}, "ground_state": {"method": "r²SCAN", "program": "dft", "energy_above_hull_meV_per_atom": 66, "magnetic_order": "antiferromagnetic"}, "notes_on_the_results": {"notes": ["By Löwdin's projections, B1's p orbital along the axis of Vzz holds 0.91 electrons, and the two across it 0.89 each on average; B2's p orbital along the axis of Vzz holds 0.84 electrons, and the two across it 0.91 each on average. These counts move charge from anions to cations, so they compare only between sites with like neighbours, and to about 0.03 electron. In our tests an imbalance of under 0.2 electron followed the gradient poorly.", "At Sc and Mn, a coarser mesh of k-points may change the gradient by up to a quarter, or by 0.04 × 10²¹ V/m² where it is small."]}, "run_times": {"this_property": ["r²SCAN single point with electric field gradients, 2 runs (18 atoms, spin-polarised): 19 s (512 k-points) and 37 s (1,248 k-points) on 16 vCPUs (AMD EPYC).", "r²SCAN single point (18 atoms, 512 k-points, spin-polarised): 24 s on 16 vCPUs (Intel Xeon).", "Together these used 21 vCPU-minutes."]}}